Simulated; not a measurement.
{"formula": "SrCa(O2)2", "space_group": "C2/m", "property": "Seebeck coefficient against doping and temperature", "of": {"carriers": "electrons"}, "method": {"name": "Boltzmann equation at a constant relaxation time, on r²SCAN's bands with spin–orbit coupling", "program": "The DFT code and BoltzTraP2 26.3.1", "known_error": "In our only tests with gaps over 1 eV in r²SCAN, on three oxides and TiCoSb, whose gaps reach 2.2 eV, it fell short of all 14 measured coefficients, typically by a third."}, "notes": ["BoltzTraP2 interpolated the bands from 665 k-points that symmetry leaves distinct, and misses further points near the edges by about 1 meV.", "Each mass is that of one parabolic band with as many electrons and the same conductivity or Seebeck coefficient.", "While one sign of carrier conducts, the coefficient depends on how the relaxation time changes with energy, and not on its length. The second set of values has scattering in proportion to the density of states, which in doped crystals missed measurements by more, nearly always falling short, and sometimes had the wrong sign.", "The highest power factor is sought among the dopings of 10¹⁷ to 10²¹ per cm³ that give the coefficient the carriers' own sign, and leave the Fermi level within 0.5 eV of the gap.", "Doping only moves the Fermi level in the static crystal's bands, which is crude at 10²¹ per cm³. Phonon drag and polarons are left out, and whether the crystal can be so doped or so heated isn't calculated.", "The remaining notes are on the crystal's structure and ground state.", "The gap in r²SCAN is typically 20 to 30% too narrow, by our tests."], "caution": "Some of these results are doubtful; see the notes after them.", "values": {"net_doping_per_cm3": [1e+18, 1e+19, 1e+20, 1e+21], "seebeck_coefficient_microvolt_per_K": {"300 K": [-634, -436, -243, -70], "600 K": [-706, -508, -310, -120], "900 K": [-744, -546, -347, -153]}, "seebeck_coefficient_with_scattering_by_density_of_states_microvolt_per_K": {"300 K": [-586, -390, -207, -66], "600 K": [-684, -486, -291, -111], "900 K": [-728, -530, -333, -142]}, "seebeck_coefficient_by_axis_microvolt_per_K": {"best conducting": {"300 K": [-635, -438, -244, -71], "600 K": [-707, -509, -311, -120], "900 K": [-745, -547, -348, -154]}, "second": {"300 K": [-633, -436, -242, -69], "600 K": [-704, -506, -309, -118], "900 K": [-741, -543, -345, -150]}, "third": {"300 K": [-573, -375, -182, -35], "600 K": [-646, -448, -252, -76], "900 K": [-689, -491, -294, -108]}}, "conductivity_over_relaxation_time_1e18_per_ohm_m_s": {"300 K": [0.037, 0.37, 3.7, 36], "600 K": [0.036, 0.36, 3.6, 35], "900 K": [0.035, 0.35, 3.5, 35]}, "conductivity_over_relaxation_time_by_axis_1e18_per_ohm_m_s": {"best conducting": {"300 K": [0.083, 0.83, 8.3, 81], "600 K": [0.082, 0.82, 8.2, 80], "900 K": [0.08, 0.8, 8.0, 78]}, "second": {"300 K": [0.028, 0.28, 2.8, 27], "600 K": [0.027, 0.27, 2.7, 26], "900 K": [0.026, 0.26, 2.6, 25]}, "third": {"300 K": [0.001, 0.01, 0.09, 0.4], "600 K": [0.00061, 0.0061, 0.057, 0.36], "900 K": [0.00046, 0.0046, 0.044, 0.32]}}, "fermi_level_above_the_conduction_band_bottom_eV": {"300 K": [-0.12, -0.06, 0.0, 0.12], "600 K": [-0.3, -0.18, -0.06, 0.11], "900 K": [-0.5, -0.32, -0.13, 0.09]}, "conductivity_mass_in_electron_masses": {"300 K": [0.75, 0.75, 0.76, 0.78], "600 K": [0.77, 0.77, 0.78, 0.8], "900 K": [0.79, 0.79, 0.8, 0.82]}, "seebeck_mass_in_electron_masses": {"300 K": [3.0, 3.0, 3.0, 2.4], "600 K": [2.6, 2.6, 2.6, 2.2], "900 K": [2.3, 2.3, 2.3, 2.1]}, "highest_power_factor_over_relaxation_time_1e10_W_per_m_K2_s": {"300 K": 27, "600 K": 55, "900 K": 81}, "doping_at_that_power_factor_per_cm3": {"300 K": 3e+20, "600 K": 6e+20, "900 K": 8e+20}, "seebeck_coefficient_at_that_power_factor_microvolt_per_K": {"300 K": -154, "600 K": -165, "900 K": -168}, "gap_of_these_bands_eV": 2.93}, "structure": {"cell": {"a": 6.164, "b": 4.777, "c": 5.591, "beta": 92.58}, "sites": [["Sr", "2a", 0, 0, 0], ["Ca", "2d", 0, 0.5, 0.5], ["O", "4i", 0.1102, 0, 0.452], ["O", "4i", 0.4127, 0, 0.0882]], "relaxed_in": "r²SCAN", "starting_structure": "a calculated one from the Open Quantum Materials Database"}, "ground_state": {"method": "r²SCAN", "program": "dft", "energy_above_hull_meV_per_atom": 37, "magnetic_order": "none"}, "notes_on_the_results": {"notes": ["The bands have a gap of 2.93 eV, against a gap of 2.93 eV without spin–orbit coupling.", "Within 0.3 eV of their bottom, the conduction bands have minima at a point near k = (0.53, 0.01, −0.46) (2 valleys). Here k is in the reciprocal axes of the conventional cell. Valleys with a barrier of under 15 meV between them count as one.", "The values without an axis are for grains of all orientations side by side. In so low a symmetry the axes are the conductivity's principal ones, which are found anew at each doping and temperature. It can conduct under 5% as well along the third as it does at best, so the coefficient there is of little use.", "The remaining notes are on the crystal's structure and ground state.", "Another structure of this formula, one from OQMD in space group C2, lies 19 meV per atom below the crystal."]}, "run_times": {"this_property": ["r²SCAN+SOC single point with band energies, 3 runs (6 atoms, 100 k-points): from 5 s (bands at 266 k-points) to 40 s (bands at 141 k-points) on 16 vCPUs, summing to 58 s.", "BoltzTraP2, band interpolation and Boltzmann transport (6 atoms, 5 bands, 665 irreducible k-points): 14 s on 4 vCPUs (AMD EPYC).", "BoltzTraP2, band interpolation and search for valleys (6 atoms, 5 bands, 665 irreducible k-points): 12 s on 4 vCPUs (AMD EPYC).", "Together these used 17 vCPU-minutes."]}}